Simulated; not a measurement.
{"material": "amorphous Sn₃₇Zn₃₂Al₃₁ oxide", "family": "amorphous oxide semiconductors", "design": {"base": "Zn", "second": "Al", "second_percent": 31, "third": "Sn", "third_percent": 37, "fourth": null, "fourth_percent": 0}, "nominal_atomic_percent": {"Al": 12.28, "O": 60.4, "Sn": 14.65, "Zn": 12.67}, "method": "One cell of this glass, which learned potentials quenched from the melt and DFT then relaxed. One cell's values scatter about the glass's. Springs kept the hot anions from pairing. So fast a quench leaves more disorder than a real glass has, and the composition may really crystallise or unmix. VASP then calculated the cells in r²SCAN+rVV10 at one k-point, without spin. A cell counts as relaxed if no force is over 0.15 eV/Å. A learned potential proposes how the ions follow a strain or a field, and directions in which it slides are pinned. That can leave one cell's modulus a fifth too high. The moduli are Voigt's averages, an upper bound. Neighbours are counted within 1.32 times the cation's usual distance to its three nearest anions, and their means are over the cations. The mean bond length averages each kind of bond's median. The formation energy is from the elements' crystals and molecules, whose runs had their own cutoff and k-meshes, with no correction. The electrons' responses are plain r²SCAN's. The spectrum is of independent electrons on a finer mesh, with the empty bands raised by HSE06's shift. Tauc's line is fitted where α is 30,000 to 200,000 per cm, and no gap is given where it ends well below the cells' lowest transitions. The index is at 633 nm, from ε∞ in a finite field, with that spectrum's dispersion.", "check_against_measurements": {"summary": "Against measurements on dense films and bulk glasses of oxides and oxynitrides, this method's mean error, and its root-mean-square error in a change, were: density 1% low and 5% (45 cases); Young's modulus 18% low and 21% (29 cases); index 1% high and 3% (34 cases); dielectric constant κ 3% low and 37% (76 cases); Tauc gap 13% low and 23% (31 cases, and 1 with no value). Over amorphous materials of all sorts, they were 1% high and 2% for 50 bond lengths, and 1% high and 13% for 53 coordination numbers. No formation energy or thermal conductivity was compared.", "properties": {"density": {"bar": "met", "least_change_taken_as_resolved": "12%"}, "Young's modulus": {"bar": "missed, with an error in a change of 21% (23% among films), against a bar of 11% and 64% for predicting no change", "least_change_taken_as_resolved": "26%"}, "refractive index": {"bar": "missed, with an error in a change of 4.1% among films, against a bar of 3.5% and 19% for predicting no change", "least_change_taken_as_resolved": "7%"}, "dielectric constant κ": {"bar": "missed, with an error in a change of 37% (45% among films), against a bar of 15% and 90% for predicting no change", "least_change_taken_as_resolved": "57%"}, "mean bond length": {"bar": "missed, with an error in a change of 2.7% among films, against a bar of 2% and 22% for predicting no change", "least_change_taken_as_resolved": "4%"}, "mean coordination number": {"bar": "missed, with an error in a change of 13% (15% among films), against a bar of 10% and 69% for predicting no change", "least_change_taken_as_resolved": "17%"}}}, "atoms_in_the_cell": {"Al": 12, "O": 58, "Sn": 14, "Zn": 12}, "density_g_per_cm3": 5.209, "youngs_modulus_gpa": 125.071, "mean_coordination": 4.895, "mean_bond_length_angstrom": 1.97, "formation_energy_ev_per_atom": -2.163, "bulk_modulus_gpa": 107.513, "shear_modulus_gpa": 47.879, "failures": [], "structure_from_the_learned_potential": {"cubic_cell_side_angstrom": 10.58, "positions_angstrom": {"Al": [[8.155, 0.397, 5.454], [9.637, 4.643, 0.287], [5.144, 3.971, 8.404], [4.455, 9.747, 9.765], [7.221, 8.696, 7.929], [9.829, 6.702, 3.359], [7.999, 5.501, 8.557], [5.569, 9.444, 5.452], [2.812, 0.317, 1.129], [9.243, 2.821, 8.283], [3.624, 2.142, 10.056], [0.379, 1.665, 5.865]], "O": [[6.079, 8.557, 4.018], [0.263, 7.055, 6.789], [6.943, 4.306, 9.268], [0.887, 9.771, 7.642], [5.639, 8.523, 6.944], [9.106, 6.057, 9.903], [8.195, 9.39, 6.535], [0.076, 3.168, 5.04], [10.063, 0.214, 10.48], [6.725, 4.572, 4.723], [8.053, 9.176, 1.095], [1.987, 1.117, 5.39], [5.078, 5.204, 7.036], [4.383, 0.612, 0.242], [8.122, 2.222, 5.286], [0.287, 2.371, 7.54], [5.967, 3.387, 2.201], [1.28, 5.226, 9.285], [9.855, 3.237, 9.871], [2.759, 9.398, 0.028], [10.263, 2.312, 2.278], [8.163, 6.858, 2.467], [3.318, 2.989, 8.453], [1.334, 10.145, 2.1], [2.16, 4.635, 6.259], [9.331, 8.097, 4.402], [5.73, 2.745, 7.159], [3.883, 9.851, 5.297], [8.166, 1.452, 8.391], [4.47, 3.134, 4.559], [3.201, 8.643, 2.81], [9.946, 0.296, 5.58], [3.397, 1.013, 2.694], [8.071, 0.041, 3.66], [7.618, 1.421, 0.792], [3.735, 6.567, 4.803], [3.432, 3.406, 0.691], [3.83, 10.461, 8.243], [1.519, 8.827, 5.215], [0.637, 8.103, 10.073], [7.09, 6.907, 8.124], [8.874, 4.38, 7.445], [0.795, 6.07, 3.988], [2.902, 7.509, 7.415], [0.375, 4.868, 1.376], [4.913, 8.028, 9.738], [4.512, 5.4, 9.417], [5.549, 6.197, 2.152], [1.974, 1.346, 10.429], [5.36, 2.514, 9.603], [2.828, 6.542, 1.079], [8.65, 8.847, 9.093], [6.396, 10.087, 9.029], [8.144, 4.322, 1.193], [10.466, 7.612, 1.898], [9.14, 4.966, 3.703], [2.306, 3.742, 3.304], [6.328, 0.459, 5.69]], "Sn": [[1.906, 6.582, 5.551], [6.183, 2.565, 5.282], [1.799, 8.174, 1.375], [8.173, 0.104, 9.952], [6.692, 3.138, 0.354], [1.643, 3.837, 7.991], [0.381, 3.979, 3.202], [10.181, 8.898, 6.144], [7.107, 5.082, 2.785], [2.739, 9.552, 6.914], [9.341, 7.889, 0.182], [2.461, 10.254, 3.848], [7.81, 8.743, 3.084], [4.897, 6.895, 8.056]], "Zn": [[1.183, 7.033, 8.575], [8.888, 4.115, 5.494], [2.601, 3.005, 5.036], [3.954, 2.946, 2.494], [2.208, 4.831, 0.559], [1.058, 10.134, 9.567], [0.251, 1.913, 0.489], [4.668, 6.462, 0.444], [8.739, 1.281, 2.419], [6.015, 1.148, 8.088], [4.795, 5.063, 5.173], [4.539, 7.394, 3.25]]}}, "structure_relaxed_by_dft": {"cubic_cell_side_angstrom": 10.564, "positions_angstrom": {"Al": [[8.142, 0.399, 5.444], [9.622, 4.633, 0.293], [5.141, 3.962, 8.376], [4.46, 9.733, 9.753], [7.208, 8.681, 7.915], [9.818, 6.696, 3.355], [7.98, 5.493, 8.549], [5.56, 9.427, 5.439], [2.809, 0.322, 1.129], [9.239, 2.804, 8.276], [3.628, 2.138, 10.03], [0.379, 1.654, 5.867]], "O": [[6.065, 8.542, 4.004], [0.255, 7.045, 6.785], [6.904, 4.322, 9.269], [0.883, 9.774, 7.635], [5.625, 8.518, 6.935], [9.081, 6.044, 9.899], [8.176, 9.38, 6.524], [0.102, 3.167, 5.049], [10.047, 0.197, 10.479], [6.719, 4.58, 4.716], [8.021, 9.152, 1.084], [1.992, 1.101, 5.411], [5.084, 5.202, 7.014], [4.383, 0.617, 0.246], [8.122, 2.223, 5.265], [0.294, 2.361, 7.536], [5.979, 3.354, 2.222], [1.264, 5.213, 9.28], [9.835, 3.222, 9.866], [2.762, 9.389, 0.026], [10.236, 2.32, 2.294], [8.152, 6.844, 2.463], [3.316, 2.963, 8.415], [1.327, 10.144, 2.091], [2.161, 4.651, 6.262], [9.312, 8.085, 4.398], [5.747, 2.75, 7.135], [3.876, 9.83, 5.281], [8.165, 1.433, 8.366], [4.458, 3.127, 4.558], [3.183, 8.627, 2.808], [9.931, 0.292, 5.564], [3.405, 0.999, 2.697], [8.047, 0.039, 3.652], [7.607, 1.419, 0.781], [3.732, 6.578, 4.801], [3.465, 3.411, 0.68], [3.839, 10.474, 8.231], [1.504, 8.819, 5.201], [0.642, 8.088, 10.057], [7.077, 6.9, 8.115], [8.859, 4.365, 7.448], [0.801, 6.068, 3.981], [2.895, 7.529, 7.4], [0.372, 4.867, 1.381], [4.904, 8.01, 9.732], [4.465, 5.385, 9.381], [5.546, 6.169, 2.14], [1.973, 1.362, 10.416], [5.36, 2.494, 9.567], [2.827, 6.527, 1.085], [8.646, 8.83, 9.067], [6.384, 10.059, 9.019], [8.13, 4.305, 1.192], [10.447, 7.613, 1.897], [9.134, 4.962, 3.705], [2.306, 3.724, 3.293], [6.316, 0.461, 5.686]], "Sn": [[1.904, 6.592, 5.543], [6.181, 2.564, 5.258], [1.793, 8.16, 1.361], [8.158, 0.098, 9.934], [6.666, 3.126, 0.355], [1.645, 3.834, 7.982], [0.385, 3.98, 3.209], [10.157, 8.885, 6.141], [7.11, 5.069, 2.783], [2.731, 9.58, 6.9], [9.329, 7.879, 0.174], [2.446, 10.236, 3.843], [7.798, 8.73, 3.072], [4.878, 6.89, 8.035]], "Zn": [[1.194, 7.021, 8.563], [8.878, 4.122, 5.498], [2.595, 3.007, 5.044], [3.959, 2.938, 2.499], [2.208, 4.812, 0.562], [1.06, 10.132, 9.552], [0.241, 1.895, 0.514], [4.662, 6.42, 0.432], [8.699, 1.303, 2.426], [5.986, 1.124, 8.046], [4.785, 5.064, 5.153], [4.528, 7.376, 3.223]]}}, "run_times": ["melt and quench on the learned potential PET-MAD-S 1.6 (with VASP's single points, to correct its pressure), 6 runs (96 to 101 atoms): 3,103 to 5,997 s each on 16 vCPUs (AMD EPYC, Intel Xeon).", "r²SCAN+rVV10 relaxation in VASP, 6 runs (96 to 101 atoms): 564 to 13,617 s each on 16 vCPUs (AMD EPYC, Intel Xeon).", "r²SCAN response to a field in VASP, 4 runs (96 to 101 atoms): 2,035 to 2,401 s each on 16 vCPUs (AMD EPYC).", "r²SCAN+rVV10 force constants in VASP, 4 runs (96 to 101 atoms): 1,401 to 1,539 s each on 16 vCPUs (AMD EPYC, Intel Xeon).", "r²SCAN+rVV10 elastic constants in VASP, 6 runs (96 to 101 atoms): 1,741 to 4,550 s each on 16 vCPUs (AMD EPYC, Intel Xeon).", "HSE06 levels in VASP, 4 runs (96 to 101 atoms): 207 to 283 s each on 16 vCPUs (AMD EPYC, Intel Xeon).", "r²SCAN optical spectrum in VASP, 4 runs (96 to 101 atoms): 1,297 to 1,765 s each on 16 vCPUs (AMD EPYC, Intel Xeon)."]}